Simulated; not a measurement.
{"formula": "Sr3Fe2GeO9", "space_group": "P-3m1", "property": "magnetic ground state among collinear orders", "method": {"name": "r²SCAN+U (U = 2.5 eV on Fe)", "program": "dft", "known_error": "On oxides and halides with a U in our tests, it told rightly whether a magnet has a net moment or is an antiferromagnet in 158 of 184, missed measured ordered moments by 0.3 μB on average, and gave an order to 10 of 11 that really have none. Its competing phases and elements may have used one too. Put on one zero, their energies agreed within 0.13 meV per atom in nine of ten, but about one magnetic run in fifty ended in another state."}, "notes": ["The moments are spins alone, and a site's is that within a sphere whose radius is about 0.4 of its atom's shortest bond.", "A label such as O2 counts that element's sites, in the structure's order.", "Moments that are too large can reverse the polarisation's sign, as they do in iron."], "caution": "Some of these results are doubtful; see the notes after them.", "structure": {"cell": {"a": 5.436, "c": 6.646}, "sites": [["Sr", "1a", 0, 0, 0], ["Sr", "2d", "1/3", "2/3", 0.3337], ["Fe", "2d", "1/3", "2/3", 0.8305], ["Ge", "1b", 0, 0, 0.5], ["O", "3e", 0.5, 0, 0], ["O", "6i", 0.1643, 0.8357, 0.6641]], "relaxed_in": "r²SCAN+U (U = 2.5 eV on Fe)", "starting_structure": "a calculated one from the Alexandria database"}, "values": {"magnetic_order": "ferromagnetic", "kind_of_order_is_decided_in_this_method": true, "net_moment_μB_per_formula_unit": 8.33, "magnetisation_T": 0.57, "site_moments_μB": {"Fe": 3.54, "O2": 0.09}, "spin_polarisation_at_fermi_level_percent": -39, "list_of_orders": [{"order": "parallel spins", "energy_meV_per_magnetic_atom": 0}, {"order": "spins opposed in none of the Fe–Fe pairs at 3.86 Å and all at 5.40 Å", "energy_meV_per_magnetic_atom": 7.6}, {"order": "spins opposed in 1/6 of the Fe–Fe pairs at 3.86 Å and 1/3 at 5.40 Å", "energy_meV_per_magnetic_atom": 55}, {"order": "spins opposed in 1/3 of the Fe–Fe pairs at 3.86 Å and 1/3 at 5.40 Å", "energy_meV_per_magnetic_atom": 101}, {"order": "spins opposed in all of the Fe–Fe pairs at 3.86 Å and none at 5.40 Å", "energy_meV_per_magnetic_atom": 363}]}, "ground_state": {"method": "r²SCAN+U", "program": "dft", "energy_above_hull_meV_per_atom": 34}, "notes_on_the_results": {"notes": ["By their coarse meshes of k-points, the list's energies can be several meV off.", "The polarisation is averaged over about 0.1 eV, and is negative since it favours the minority spin.", "The pairs that O bridges at over 140° are Fe–O–Fe at 3.86 Å (180°).", "This is the lowest state found from ten collinear starts. The list's distances and energies, per Fe, are from rougher runs with fewer k-points, on the structure relaxed from parallel spins. With the two compared states relaxed and with the full k-points, the best other state lies 11.7 meV per Fe higher. The list leaves out further states, from +112 up.", "The electrons with a U may settle in several states, and this is the lowest that a search found in this cell.", "It isn't a half-metal: the minority spin has a gap of 1.54 eV, but the Fermi level lies 0.08 eV below it.", "The crystal comes out as a metal with its U, which suits insulators: a U favours moments, and an order of charges or orbitals that would open a gap can be missed."]}}